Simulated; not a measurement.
{"formula": "Ba2YZn6", "space_group": "P6/mmm", "property": "relaxed structure and formation energy", "method": {"name": "r²SCAN", "program": "dft", "known_error": "On alloys and other crystals with few anions or none in our tests, it missed measured formation enthalpies by 0.05 eV per atom and volumes by 1.5% on average. Its competing phases and elements may have used any of our builds. Put on one zero, their energies agreed within 0.13 meV per atom in nine of ten, but about one magnetic run in fifty ended in another state."}, "notes": ["The hull is built from a list of measured and predicted phases of these elements, in the same method. Most of those were relaxed by a learned potential and then loosely by DFT, which in a few left the potential's cell as it was.", "In our tests the cohesive energies of 22 transition metals missed by 0.4 eV per atom on average, and a compound carries its elements' errors in proportion.", "The states at the Fermi level are averaged over about 0.1 eV.", "The formation energy is relative to bcc Ba, hcp Y (ferromagnetic in r²SCAN, unlike the real metal; the moments lower that metal by about 40 meV per Y atom) and hcp Zn.", "Our list of phases has no other structure of this formula, so none was compared."], "structure": {"cell": {"a": 8.096, "c": 3.939}, "sites": [["Ba", "2c", "1/3", "2/3", 0], ["Y", "1a", 0, 0, 0], ["Zn", "6k", 0.3156, 0, 0.5]], "relaxed_in": "r²SCAN", "before_relaxation": {"source": "a guess, made by putting other elements into a known structure and scaling its cell", "space_group": "P6/mmm", "cell": {"a": 7.99, "c": 3.994}, "sites": [["Ba", "2c", "1/3", "2/3", 0], ["Y", "1a", 0, 0, 0], ["Zn", "6k", 0.3315, 0, 0.5]]}}, "values": {"formation_energy_eV_per_atom": -0.198, "energy_above_hull_meV_per_atom": 116, "cohesive_energy_eV_per_atom": 2.09, "band_gap_eV": 0.0, "states_at_fermi_level_per_eV_per_atom": 0.8, "unenhanced_sommerfeld_coefficient_mJ_per_K2_per_mol_of_atoms": 1.89, "density_g_per_cm3": 5.61, "volume_Å3_per_atom": 24.84, "magnetic_order": "none", "dimensions_of_bonding": 3, "is_polar": false, "nearest_neighbours_Å": {"Zn–Zn": 2.56, "Y–Zn": 3.23, "Ba–Zn": 3.4}, "neighbours": {"Ba": "12 Zn at 3.40 Å and 2 Ba at 3.94 Å", "Y": "12 Zn at 3.23 Å", "Zn": "3 Zn (2 at 2.56 and 1 at 2.99 Å, the nearest two 120° apart), 2 Y at 3.23 Å and 4 Ba at 3.40 Å"}, "shortest_distances_of_other_pairs_Å": {"Y–Y": 3.94}, "lowest_mixture_of_other_formulas": [{"formula": "BaYZn4", "space_group": "P6/mmm", "share_of_atoms": 0.667, "formation_energy_eV_per_atom": -0.357, "structure_is_by_analogy": true}, {"formula": "Ba2Zn3", "space_group": "Immm", "share_of_atoms": 0.238, "formation_energy_eV_per_atom": -0.215, "structure_is_from": "Alexandria"}, {"formula": "BaZn5", "space_group": "Cmcm", "share_of_atoms": 0.095, "formation_energy_eV_per_atom": -0.26, "structure_is_from": "the Materials Project"}], "energy_above_that_mixture_meV_per_atom": 116}, "notes_on_the_results": {"notes": ["DFT reaches this structure both by itself and after a learned potential has taken the relaxation's first steps. No distortion of lower symmetry was looked for, except any that an order of spins or orbitals brings, so the crystal may be unstable against one.", "No lower state came from starting with parallel spins. The first, coarse run had moments, which died in the relaxation."]}, "run_times": {"relaxation_and_ground_state": ["The learned potential PET-MAD, first guess at the structure, which DFT may not use (9 atoms): 15 s on 4 vCPUs (AMD EPYC).", "r²SCAN single point, 6 runs (9 atoms): from 10 s (225 k-points, light settings) to 16 s (54 k-points, spin-polarised) on 4 vCPUs (AMD EPYC), summing to 79 s.", "r²SCAN relaxation, 3 runs (9 atoms, 5 steps): from 13 s (225 k-points, spin-polarised) to 14 s (432 k-points) on 16 vCPUs (AMD EPYC), summing to 41 s.", "r²SCAN relaxation (9 atoms, 112 k-points, 5 steps): 13 s on 4 vCPUs (AMD EPYC).", "r²SCAN single point with band energies (9 atoms, 250 k-points, bands at 108 k-points): 8 s on 16 vCPUs (AMD EPYC).", "Together these used 20 vCPU-minutes."]}}